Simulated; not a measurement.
{"film": "amorphous SiO₂ of low density", "gas": "H₂O", "method": "Plane-wave PAW DFT in VASP 6.6.1, at Γ, in fixed periodic cells with one neutral molecule or atom of the gas. The learned potential PET-MAD-S 1.6, with D3, proposed the sites and paths, and chose the optimiser's steps. Any structure here was then relaxed on r²SCAN+rVV10's own forces, with a cutoff of 400 eV and VASP's standard PAW datasets for most non-metals. Those settings also gave the vibrations, and leave multiple bonds such as N₂'s about 1% too long. Energies are single points at those structures, with more accurate datasets and a cutoff of 600 eV, in r²SCAN+rVV10, rev-vdW-DF2, PBE0-D3(BJ) and r²SCAN. The last lacks long-range dispersion, and any of them may prefer another site or path than the first's. Spin is assumed to be absent. Energies have no zero-point or thermal term, unless they say so.", "cells": "The film is modelled by 5 periodic cells, with no surface, which were chosen from 12 for a low energy and a wide gap. Each was built from chosen groups, with no dangling bond, by Wooten, Winer and Weaire's bond switching on our own rough springs, at a chosen 1.8 g/cm³, so its chemistry is assumed, and a deposited film has more defects. The learned potential PET-MAD-S 1.6 then relaxed each, with or without a brief anneal, and kept whichever of 60 or more local disturbances lowered it, and r²SCAN+rVV10 relaxed it to zero stress. This case tried 5 of them, with their atoms relaxed again in VASP.", "check_against_measurements": "This case has no verdict of its own. r²SCAN+rVV10's medians, with zero-point energy, were compared with measurements by marks that were set beforehand. For He, Ne, H₂, O₂, Ar and N₂ in plain, melt-quenched amorphous SiO₂ they're 0.07 eV from silica glass's heats of solution on average, and five bind too strongly. That passes the mark of 0.1 eV, but is 64% of their mean size, so it shows little more than that they're small. SiO₂ of ordinary density that was built by bond switching does the same.", "known_errors": "These are in r²SCAN+rVV10, with percentages of the values' mean size. A case's cells scatter by 0.12 eV (33%) on average, as a standard deviation, so a median of five is itself rough. In cells of 22 films, nearly all of light elements, eight k-points, relaxing at the final settings, or single points in a second code (our DFT code) each moved the value by at most 0.006 eV (under 2%) on average, as did eight copies of the cell with one molecule, in the learned potential. A harder search from another seed found a site more than 0.05 eV lower in 1 of 30 cells, by 0.38 eV (57% of that one).", "film_alone": {"atoms_in_a_cell": {"Si": 36, "O": 72}, "density_g_per_cm3": 1.95, "median_gap_at_Γ_eV": {"r²SCAN+rVV10": 6.31, "rev-vdW-DF2": 5.48, "PBE0-D3(BJ)": 8.24, "r²SCAN": 6.42}}, "definitions": "A cell's energy of solution is that of moving one molecule or atom from the vacuum to the lowest site found in that cell, and is negative where it binds. The gas has to stay whole, with no new covalent bond, though it may bind to a metal's ion, and H₂O, NH₃, HF and H₂ to any cation. The potential relaxed it from dozens of starts in each cell, and r²SCAN+rVV10 from the lowest few of those. A real film also has rare sites that cells so small lack, which could hold the first of a gas more tightly. The gas's vibrations are harmonic, with the film held. One whose force constant is negative or under 0.05 eV/Å² is listed as soft, and is raised to that wherever it's used. The film's strain energy is that of its atoms as they stand, with the gas taken away, minus the relaxed film's. Two of the film's atoms count as bonded up to 0.33 Å beyond their covalent radii's sum, but not a metal to a metal, Si or Ge, nor two cations that only share an edge. A bond is listed as broken or made only if their distance also changes by more than 0.5 Å.", "cells_with_a_value": 5, "free_gas_in_r²SCAN+rVV10": {"bonds_Å": [0.964, 0.965], "wavenumbers_per_cm": [1610, 3790, 3910]}, "median_energy_of_solution_eV": {"r²SCAN+rVV10": -0.5, "rev-vdW-DF2": -0.46, "PBE0-D3(BJ)": -0.44, "r²SCAN": -0.34}, "methods_with_dispersion_agree": {"on_the_sign": true, "spread_eV": 0.06, "as_a_percent_of_r²SCAN+rVV10's": 12}, "r²SCAN+rVV10's_median_with_the_gas's_zero-point_energy_eV": -0.43, "by_cell": {"cell 1": {"energy_above_the_free_gas_eV": {"r²SCAN+rVV10": -0.48, "rev-vdW-DF2": -0.4, "PBE0-D3(BJ)": -0.39, "r²SCAN": -0.31}, "r²SCAN+rVV10": {"zero-point_energy_above_the_free_gas's_eV": 0.07, "gas's_wavenumbers_per_cm": [90, 110, 130, 240, 270, 370, 1590, 3750, 3860], "gas's_bonds_Å": [0.967, 0.967], "nearest_contacts_Å": "H···O 2.32, H···O 2.54, H···O 2.69, O···O 2.94, H···Si 2.98, H···O 3.01", "gas's_Bader_charge": 0.0, "from_its_centre_to_the_untouched_film's_nearest_atom_Å": 2.82, "film's_largest_move_Å": "O 0.08", "film's_strain_energy_eV": 0.05, "film's_bonds_changed": "none", "gas's_atoms_from_its_centre_Å": "O 0.01 0.01 0.06; H 0.66 -0.20 -0.62; H -0.85 -0.02 -0.37", "film's_atoms_within_4_Å_of_that_centre": "O 2.74 0.73 0.51; O -0.79 -0.32 2.87; O -0.81 2.09 2.09; O -2.79 1.21 -0.69; O -0.84 3.02 -0.38; O -2.02 -2.16 1.39; Si -0.07 1.08 3.09; Si -0.15 3.13 1.06; Si -1.03 -1.88 2.64; O 1.55 1.11 2.82; O 1.45 2.95 0.96; Si 2.40 1.82 1.64; O 0.44 -2.50 2.37; Si -2.07 2.54 -1.30; O 3.10 -1.16 -1.25; O -1.46 1.92 -2.66; Si 3.79 -0.34 -0.04"}}, "cell 2": {"energy_above_the_free_gas_eV": {"r²SCAN+rVV10": -0.56, "rev-vdW-DF2": -0.5, "PBE0-D3(BJ)": -0.47, "r²SCAN": -0.39}, "r²SCAN+rVV10": {"zero-point_energy_above_the_free_gas's_eV": 0.13, "gas's_wavenumbers_per_cm": [190, 230, 250, 380, 650, 720, 1630, 3630, 3700], "gas's_bonds_Å": [0.974, 0.976], "nearest_contacts_Å": "H···O 2.06, H···O 2.15, O···Si 2.17, O···O 2.51, O···O 2.54, O···O 2.57", "gas's_Bader_charge": 0.01, "from_its_centre_to_the_untouched_film's_nearest_atom_Å": 2.45, "film's_largest_move_Å": "Si 0.25", "film's_strain_energy_eV": 0.59, "film's_bonds_changed": "none", "gas's_atoms_from_its_centre_Å": "O -0.03 -0.06 -0.01; H 0.64 0.42 -0.54; H -0.20 0.51 0.76", "film's_atoms_within_4_Å_of_that_centre": "Si 0.43 -2.09 0.58; O 0.44 -2.29 -1.06; O 1.60 -1.35 1.50; O -1.00 -1.93 1.40; O 1.66 2.06 -1.26; O 0.00 2.05 2.25; O -0.13 -1.17 -3.36; Si -0.05 -2.59 -2.57; O 0.94 -0.04 3.63; Si -2.36 -2.74 1.11; Si 1.70 -1.37 3.12; Si 2.21 3.14 -0.17; O 0.91 -3.64 0.99; O 1.72 0.69 -3.44"}}, "cell 3": {"energy_above_the_free_gas_eV": {"r²SCAN+rVV10": -0.5, "rev-vdW-DF2": -0.46, "PBE0-D3(BJ)": -0.44, "r²SCAN": -0.34}, "r²SCAN+rVV10": {"zero-point_energy_above_the_free_gas's_eV": 0.07, "gas's_wavenumbers_per_cm": [60, 80, 110, 230, 310, 400, 1610, 3740, 3850], "gas's_bonds_Å": [0.967, 0.969], "nearest_contacts_Å": "H···O 2.21, H···O 2.48, O···O 3.06, O···O 3.10, H···O 3.12, H···Si 3.13", "gas's_Bader_charge": 0.0, "from_its_centre_to_the_untouched_film's_nearest_atom_Å": 3.02, "film's_largest_move_Å": "O 0.11", "film's_strain_energy_eV": 0.03, "film's_bonds_changed": "none", "gas's_atoms_from_its_centre_Å": "O 0.05 0.04 0.01; H -0.88 0.23 -0.21; H 0.11 -0.92 0.02", "film's_atoms_within_4_Å_of_that_centre": "O -2.61 0.60 -1.53; O 2.01 1.80 1.58; O 3.10 0.35 -0.44; O 0.37 -2.44 1.97; O -1.12 -0.51 3.05; O 1.46 -0.31 3.09; Si 0.24 -1.35 3.16; O -1.69 -1.54 -2.64; Si 3.06 1.76 0.35; O -1.17 3.00 1.48; Si 1.55 1.30 3.05; Si -2.29 -0.08 -2.98; Si 3.34 -0.22 -1.93; O 0.09 3.83 -0.74; O 2.83 -1.77 -2.04; O 2.61 2.89 -0.71"}}, "cell 4": {"energy_above_the_free_gas_eV": {"r²SCAN+rVV10": -0.48, "rev-vdW-DF2": -0.35, "PBE0-D3(BJ)": -0.35, "r²SCAN": -0.29}, "r²SCAN+rVV10": {"zero-point_energy_above_the_free_gas's_eV": 0.08, "gas's_wavenumbers_per_cm": [110, 150, 170, 200, 410, 450, 1600, 3740, 3830], "gas's_bonds_Å": [0.968, 0.968], "nearest_contacts_Å": "H···O 2.11, H···O 2.31, H···O 2.33, H···O 2.55, O···O 2.83, H···Si 2.85", "gas's_Bader_charge": 0.0, "from_its_centre_to_the_untouched_film's_nearest_atom_Å": 2.69, "film's_largest_move_Å": "O 0.19", "film's_strain_energy_eV": 0.09, "film's_bonds_changed": "none", "gas's_atoms_from_its_centre_Å": "O 0.05 0.02 -0.04; H -0.61 0.60 0.37; H -0.19 -0.87 0.25", "film's_atoms_within_4_Å_of_that_centre": "O 0.86 -2.23 1.49; O -0.05 -0.03 -2.86; O -0.04 2.01 2.13; O 1.91 0.17 2.26; O -2.96 -0.34 0.60; O -1.31 2.79 0.10; Si 2.21 -1.32 1.72; Si 1.55 1.72 2.09; O 2.04 2.36 0.68; O -2.55 -0.37 -2.02; O 3.03 -1.31 0.35; Si -1.55 0.54 -2.90; O 2.39 -1.06 -2.26; Si 1.52 -0.03 -3.20; O -1.74 2.06 -2.35; Si -3.43 -0.98 -0.84; Si -0.73 3.33 1.48; Si 3.53 -0.84 -1.10; O 2.10 1.47 -2.94; Si -2.26 3.02 -1.16"}}, "cell 5": {"energy_above_the_free_gas_eV": {"r²SCAN+rVV10": -0.55, "rev-vdW-DF2": -0.47, "PBE0-D3(BJ)": -0.46, "r²SCAN": -0.38}, "r²SCAN+rVV10": {"zero-point_energy_above_the_free_gas's_eV": 0.07, "gas's_wavenumbers_per_cm": [60, 100, 130, 260, 310, 360, 1610, 3740, 3830], "gas's_bonds_Å": [0.968, 0.969], "nearest_contacts_Å": "H···O 2.39, H···O 2.58, H···O 2.62, H···O 2.84, H···O 2.96, H···O 2.98", "gas's_Bader_charge": -0.01, "from_its_centre_to_the_untouched_film's_nearest_atom_Å": 2.99, "film's_largest_move_Å": "O 0.11", "film's_strain_energy_eV": 0.04, "film's_bonds_changed": "none", "gas's_atoms_from_its_centre_Å": "O -0.03 -0.05 0.03; H -0.30 0.30 -0.83; H 0.75 0.48 0.27", "film's_atoms_within_4_Å_of_that_centre": "O 0.82 -1.10 2.64; O -1.20 -2.45 1.49; O 1.92 2.13 -1.32; O -0.05 0.43 -3.20; O -0.23 -2.15 -2.49; O -2.27 -2.24 -0.86; Si 0.26 -2.53 2.14; O -0.51 3.27 -0.78; Si -2.58 -2.15 0.72; O -1.57 -0.19 3.13; O 2.28 2.18 1.53; O -3.22 -0.73 1.20; Si -0.05 -0.07 3.55; O 0.41 1.44 3.29; O 1.32 -3.25 1.14; Si -1.19 -3.13 -1.68; Si 0.26 -1.12 -3.61; Si 0.86 3.32 -1.67"}}}, "run_times": ["r²SCAN+rVV10 relaxation and vibrations of the free gas, in VASP (3 atoms): 507 s on 16 vCPUs (Intel Xeon).", "single points in r²SCAN+rVV10, then rev-vdW-DF2, then r²SCAN, then PBE0-D3(BJ), in VASP, 16 runs (3 to 111 atoms): 158 to 2,204 s each on 16 vCPUs (AMD EPYC, Intel Xeon).", "r²SCAN+rVV10 relaxation of the film alone, in VASP, 7 runs (108 atoms): 182 to 601 s each on 16 vCPUs (AMD EPYC, Intel Xeon).", "the search for sites and paths with the learned potential PET-MAD-S 1.6, 5 runs (111 atoms): 3,913 to 10,512 s each on 16 vCPUs (AMD EPYC).", "r²SCAN+rVV10 relaxation of the gas at a site, in VASP, 20 runs (111 atoms): 180 to 979 s each on 16 vCPUs (AMD EPYC, Intel Xeon).", "r²SCAN+rVV10 search for the saddle at a top, in VASP, 61 runs (111 atoms): 300 to 4,339 s each on 16 vCPUs (AMD EPYC, Intel Xeon).", "r²SCAN+rVV10 relaxations from both sides of the highest top, in VASP, 5 runs (111 atoms): 1,067 to 2,432 s each on 16 vCPUs (AMD EPYC, Intel Xeon).", "single points in r²SCAN+rVV10, in VASP, 10 runs (108 atoms): 239 to 694 s each on 16 vCPUs (AMD EPYC, Intel Xeon).", "r²SCAN+rVV10 vibrations of the gas in the held film, in VASP, 10 runs (111 atoms): 905 to 1,457 s each on 16 vCPUs (AMD EPYC, Intel Xeon)."]}